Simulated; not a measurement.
{"formula": "SrNiF6", "space_group": "R-3m", "property": "point defect", "of": {"defect": "F vacancy"}, "method": {"name": "HSE06 supercell at one k-point, with the atoms held where r²SCAN left them after a search in PBEsol, and corrected for its size", "program": "VASP 6.6.1, with our DFT code for the band gap and the permittivities, and pydefect 0.10.1 for the correction", "known_error": "Seven anion vacancies' levels were 0.5 eV from measured ones on average."}, "notes": ["Charges from +1 to −1 were calculated, in a supercell of 72 atoms whose images lie 9.7 Å apart. There, at one mean-value k-point, away from Γ, VASP relaxed four defect structures with PBEsol, and then, with r²SCAN, the best at each charge that the defect held. A relaxation stops, often at its first step in the second functional, once it is predicted to gain under 4 meV more in the first or 8 meV in the second, and that gain is counted. One that runs out of steps may have up to 50 meV left. The size correction (after Kumagai and Oba) uses a static permittivity of 7.5 to 10.2 by axis.", "The host's Ni may turn high-spin beside a defect, which wasn't sought, so lower states may have been missed.", "In such a compound of Ni, HSE06's gap may be too wide as well as too narrow, and the levels' depths err with it.", "The remaining notes are on the crystal's structure and ground state.", "The gap of a halide in r²SCAN is typically 25 to 35% too narrow, by our tests."], "structure": {"cell": {"a": 7.106, "c": 6.625}, "sites": [["Sr", "3a", 0, 0, 0], ["Ni", "3b", 0, 0, 0.5], ["F", "18h", 0.115, 0.885, 0.6614]], "relaxed_in": "r²SCAN", "starting_structure": "a measured one from the Crystallography Open Database"}, "values": {"host_band_gap_eV": 3.94, "stable_charges": [1, 0], "transition_levels": [{"charges": "+1/0", "above_valence_band_eV": 1.03, "below_conduction_band_eV": 2.91}]}, "ground_state": {"method": "r²SCAN", "program": "our DFT code", "energy_above_hull_meV_per_atom": 0, "magnetic_order": "none"}, "notes_on_the_results": {"notes": ["VASP then ran HSE06 on two of the defect's structures and on the perfect cell, with the atoms held. Those are the states that were stable in r²SCAN or might become so, and the hybrid hasn't tested any other charge. The valence-band top is the perfect cell's highest level, moved by r²SCAN's step from its k-point to the true top, and the gap of 3.9 eV is HSE06's by our DFT code.", "As the Fermi level rises through the gap, the defect's charge goes from +1 to 0. (+1/0) lies 1.03 eV above the valence-band top and 2.91 eV below the conduction-band bottom. No negative state was found to be stable in the gap.", "Counting from the valence-band top, the study from r²SCAN's energies, in the same gap, has (+1/0) at 1.56 eV.", "At a charge of +1, its nearest Ni (at first 1.77 Å away) moves about 0.05 Å outwards. At a charge of 0, with one unpaired electron and 84% of the atoms' spin on one Ni, its nearest Ni (at first 1.77 Å away) moves about 0.05 Å outwards.", "The remaining notes are on the crystal's structure and ground state.", "An estimate puts this formula's other structure higher. It rests on a stored DFT result in our DFT code's r²SCAN."]}, "run_times": {"this_property": ["Our DFT code, r²SCAN single point (8 atoms, 100 k-points): 7 s on 4 vCPUs (AMD EPYC).", "Our DFT code, HSE06 single point with band energies (8 atoms, 5×5×5 k-mesh, bands at 3 k-points): 30 s on 16 vCPUs (AMD EPYC).", "Our DFT code, r²SCAN single point with band energies (8 atoms, 176 k-points, bands at 4 k-points): 6 s on 4 vCPUs (AMD EPYC).", "Our DFT code, r²SCAN DFPT Γ-point phonons, permittivity and Born charges with their ground state (8 atoms, 160 k-points, further k-points of its own for the field's response): 22 s on 16 vCPUs (AMD EPYC).", "pydefect, finite-size charge corrections, 5 runs: 2 to 3 s each on 4 vCPUs (AMD EPYC), summing to 14 s.", "Its runs, timed or not, include those on the perfect crystal, and the semilocal search for the defect's structures."]}}